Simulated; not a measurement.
{"material": "amorphous Si₆₃Ba₃₇ oxide", "nominal_atomic_percent": {"Ba": 14.07, "O": 61.98, "Si": 23.95}, "how_its_cells_were_made": "The learned potential PET-MAD-S 1.6 cooled 6 melts of about 100 atoms (starting temperature 3900 to 4200 K) at 86 to 93 K/ps, with its pressure corrected to DFT's, to 45% of their starting temperature, and then to 300 K in a few ps. VASP, in r²SCAN+rVV10 without spin, then relaxed each glass's atoms and volume at 0 K. Springs kept the hot anions from pairing. So fast a quench leaves more disorder than a real glass has, and the composition may really crystallise or unmix.", "cell": "Number 6 of 6. One cell's values scatter about the glass's.", "atoms_in_the_cell": {"Ba": 14, "O": 62, "Si": 24}, "structure": {"method": "A learned potential's quench, last relaxed in r²SCAN+rVV10 by our DFT code.", "cubic_cell_side_angstrom": 11.603, "positions_angstrom": {"Ba": [[8.86, 0.42, 0.76], [0.9, 0.24, 6.39], [2.13, 11.47, 1.78], [11.25, 3.85, 0.89], [5.71, 9.5, 10.8], [0.23, 8.43, 10.0], [9.22, 2.09, 4.88], [0.8, 7.83, 5.27], [7.31, 10.03, 3.81], [4.47, 2.69, 10.64], [3.5, 4.36, 2.4], [8.87, 7.19, 7.92], [6.37, 0.68, 7.73], [6.01, 4.57, 6.14]], "O": [[9.3, 8.43, 10.31], [9.73, 11.4, 3.23], [8.39, 8.91, 6.16], [6.78, 2.68, 9.66], [4.64, 5.41, 8.49], [4.11, 9.57, 1.17], [2.73, 3.1, 4.85], [2.7, 0.64, 8.05], [6.3, 3.09, 1.85], [8.06, 9.61, 0.86], [9.04, 2.75, 1.98], [0.39, 7.08, 2.49], [4.92, 5.79, 4.18], [8.36, 0.12, 9.62], [9.38, 3.48, 9.34], [5.67, 6.08, 1.72], [0.42, 5.89, 10.98], [2.66, 8.14, 2.92], [7.37, 6.94, 3.61], [0.86, 4.84, 5.54], [3.23, 7.53, 7.57], [7.84, 2.93, 7.21], [10.58, 10.19, 5.46], [11.01, 11.35, 10.01], [2.51, 4.23, 11.47], [3.89, 10.28, 3.68], [7.9, 4.9, 0.94], [11.47, 3.69, 7.7], [4.75, 2.42, 6.52], [5.32, 8.25, 3.15], [5.81, 5.38, 10.84], [7.27, 5.07, 8.67], [5.59, 10.85, 5.66], [10.3, 1.3, 8.05], [1.16, 9.0, 0.76], [6.25, 7.47, 9.09], [3.21, 9.74, 6.2], [9.74, 7.48, 1.11], [2.14, 5.08, 7.81], [0.15, 2.3, 5.02], [5.03, 2.25, 3.94], [9.85, 6.18, 3.44], [8.42, 11.59, 6.08], [3.29, 0.59, 5.15], [0.73, 10.43, 3.69], [11.46, 6.42, 7.39], [1.05, 3.93, 3.04], [0.1, 1.11, 0.6], [8.46, 5.68, 5.75], [1.12, 9.17, 7.54], [6.55, 0.53, 2.42], [2.77, 6.54, 9.96], [4.57, 0.16, 9.97], [10.21, 8.79, 3.39], [9.91, 10.3, 7.91], [1.94, 0.21, 10.52], [0.15, 2.31, 9.92], [7.34, 7.31, 0.08], [2.46, 6.58, 0.93], [3.22, 9.79, 9.02], [4.16, 1.71, 1.53], [7.84, 4.39, 3.58]], "Si": [[0.43, 0.85, 10.67], [4.01, 9.04, 2.64], [10.7, 2.74, 8.74], [6.72, 5.91, 0.49], [9.21, 10.24, 6.4], [3.97, 2.08, 5.19], [5.79, 6.71, 3.24], [8.44, 5.83, 4.19], [3.12, 11.46, 9.34], [10.41, 7.42, 2.55], [8.67, 8.3, 0.16], [1.64, 7.79, 1.66], [4.09, 10.74, 5.24], [9.76, 11.56, 8.93], [5.5, 1.72, 2.42], [3.17, 6.15, 8.44], [7.81, 3.45, 8.73], [1.99, 5.72, 11.18], [7.79, 3.72, 2.07], [1.12, 3.49, 4.58], [2.7, 9.09, 7.62], [10.75, 10.33, 3.81], [6.01, 5.93, 9.3], [0.62, 5.04, 7.16]]}}, "density": {"method": "The volume that VASP's r²SCAN+rVV10 gave after the learned potential's quench.", "known_error": "It was 4% from the measured density (root mean square) in 45 oxide glasses and dense films.", "g_per_cm3": 3.82}, "thermal_conductivity": {"method": "Calculated by the harmonic theory of Allen and Feldman, in r²SCAN+rVV10 without spin, by our plane-wave PAW DFT code. That relaxed the cell's atoms again at its volume, to 0.003 eV/Å, and found its force constants by perturbation theory, at 500 eV and Γ. They were interpolated to 4×4×4 wavevectors, with the long-ranged forces of the Born charges. A mode's diffusivity sums its couplings to the others by the heat flux, and we gave that sum's delta function a Gaussian's standard deviation of 1.2 meV, which is four spacings of the lower half of the modes. The modes have Bose–Einstein statistics, and the structure is frozen at every temperature. Anharmonicity, the long free paths of sound waves, any electrons' heat and a film's interfaces are left out.", "known_error": "It usually reads low, and it failed its check on films. For about 55 bulk oxide glasses at room temperature, it gave a median 0.8 of the measured value, and 0.65 to 1.1 for eight in ten. About a quarter of those were measured as diffusivities, which we multiplied by our own heat capacities. For 19 oxide and nitride films the median was 0.8 too, but that range was 0.5 to 1.6, and it predicted the changes between one laboratory's films no better than assuming none. In–Zn and In–Ga–Zn oxides read 0.45 to 0.75, and no oxide of Hf or Zr could be checked. Other temperatures are nearly unchecked, and the cold values can be much lower still, as Si₃N₄'s was at 100 K.", "at_300_k_w_per_m_k": 0.538, "along_x_y_and_z_at_300_k_w_per_m_k": [0.556, 0.538, 0.521], "by_temperature_w_per_m_k": {"100 K": 0.308, "150 K": 0.395, "200 K": 0.457, "250 K": 0.503, "300 K": 0.538, "400 K": 0.588, "500 K": 0.62, "600 K": 0.64}}, "dielectric_response": {"method": "Perturbation theory in r²SCAN+rVV10 by our DFT code, on a shifted 2×2×2 mesh, with the ions' part from the harmonic modes at Γ. One soft mode can dominate that part in a cell.", "known_error": "These weren't themselves checked against measurements. In 356 oxide cells both constants were a median 2% above those of a method in VASP, whose static constant erred by about 25% against measured oxides. That one was 1.6 to 1.8 times too high for five of nine films with much La or Zr, and only 0.4 to 0.6 of the four highest measured constants, those of Nb₂O₅, SrTa₂O₆, LaLuO₃ and a bismuth borate.", "electronic_dielectric_constant": 2.67, "static_dielectric_constant": 8.29, "mean_born_charges_e": {"Ba": 2.62, "O": -1.79, "Si": 3.1}}, "run_times": ["r²SCAN+rVV10 relaxation, perturbation theory with a field and Allen–Feldman sums in our DFT code (100 atoms): 528 s on 16 vCPUs (AMD EPYC)."]}